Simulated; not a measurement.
{"formula": "GdMnO3", "space_group": "Pnma", "property": "relaxed structure and ground state", "method": {"name": "r²SCAN+D4", "program": "dft", "in_general": "The crystal is relaxed with density functional theory in a plane-wave PAW code, using r²SCAN+D4, with spin. That is r²SCAN, a meta-GGA functional, with the D4 correction for dispersion forces. DFT starts from a learned potential's guess (PET-MAD or PET-OMat) where that lies near the starting structure, and from the starting structure too where the guess goes far. A few collinear magnetic orders are tried wherever a moment survives, and the relaxation keeps the starting symmetry unless such an order lowers it. All this is at 0 K, for perfectly ordered crystals, without zero-point energy, spin–orbit coupling or a Hubbard U. D4 adds an attraction between pairs of atoms, whose strength goes by their elements, their numbers of neighbours and their estimated charges, and a term for triples. For many elements the pairs' strength can change abruptly with the number of neighbours, which put steps of up to 40 meV per atom in the energies of their measured crystals as we scaled the cells. Such steps turned up with Be, Na, Mg, K, Ca, Cr, Mn, Fe, Co, Ni, Rb, Sr, Tc, Ru, Pd, In, Sn, Cs, Ba, Eu, Re, Os, Tl and Pb, though seldom with some of them. Smaller ones, of up to about 7 meV per atom, also turned up with some of the other elements, most often Mo and W."}, "notes": ["The dispersion term of r²SCAN+D4 can change abruptly with an atom's number of neighbours. As we scaled measured crystals' cells, this put steps of up to 36 meV per atom in the energies of some with Mn. We didn't check this crystal or its elements' references for such a step. One could make its cell and energy wrong."], "values": {"volume_Å3_per_atom": 11.5, "density_g_per_cm3": 7.51, "formation_energy_eV_per_atom": -3.031, "band_gap_eV": 0.12, "least_direct_gap_eV": 0.12, "magnetic_order": "ferrimagnetic", "net_spin_moment_μB_per_formula_unit": 3.0, "largest_atomic_spin_moment_μB": 6.85}, "structure": {"cell": {"a": 5.813, "b": 7.44, "c": 5.317}, "sites": [["Gd", "4c", 0.0781, 0.25, 0.4832], ["Mn", "4a", 0, 0, 0], ["O", "4c", 0.4685, 0.25, 0.6038], ["O", "8d", 0.1781, 0.5504, 0.7063]], "relaxed_in": "r²SCAN+D4", "starting_structure": "a measured one from the Crystallography Open Database", "before_relaxation": {"space_group": "Pnma", "cell": {"a": 5.866, "b": 7.431, "c": 5.318}, "sites": [["Gd", "4c", 0.0807, 0.25, 0.4834], ["Mn", "4a", 0, 0, 0], ["O", "4c", 0.471, 0.25, 0.603], ["O", "8d", 0.1754, 0.5508, 0.7057]]}}, "measured": ["Measured at an unlisted temperature: a = 5.866 Å, b = 7.431 Å and c = 5.318 Å (Mori et al., Materials Letters 54, 238, 2002; COD 1531806). The relaxed volume is 0.8% smaller. In the measured cell, the relaxed fractional coordinates put every atom within 0.02 Å of its measured place."], "notes_on_the_results": {"notes": ["Relaxed GdMnO₃: space group Pnma, 20 atoms in the primitive cell, 11.50 Å³ per atom, 7.51 g/cm³", "Neighbours: Gd has 8 O at 2.29 to 2.60 Å [1 more O at 3.19 Å]. Mn has 6 O (2 at 1.91, 2 at 1.95 and 2 at 2.20 Å) [MnO₆ octahedron, uneven bonds, angles 87 to 93°]. O1 has 2 Mn at 1.95 Å (145° apart) and 2 Gd at 2.29 and 2.36 Å. O2 has 2 Mn at 1.91 and 2.20 Å and 3 Gd (1 at 2.33, 1 at 2.53 and 1 at 2.60 Å). The shortest Gd–Mn distance is 3.08 Å, Mn–Mn 3.72 Å and Gd–Gd 3.82 Å.", "Formation energy: −3.031 eV per atom, from ferromagnetic hcp Gd (space group P6_3/mmc), antiferromagnetic δ-Mn (space group Im-3m, not its usual form) and O₂ molecules.", "Magnetism: ferrimagnetic, with a net moment of 3.00 μB per formula unit (μ₀M = 0.608 T). Spins are opposed in all of the Gd–Mn pairs at 3.08 Å and in all at 3.20 Å. The pairs of Mn spins that O bridges at over 140° are Mn–O–Mn at 3.72 Å (145°) and 3.94 Å (147°). The moments within atomic spheres, whose radii are about 0.4 of each atom's shortest bond and so grow with it, are Gd 6.85, Mn −3.26, O1 −0.04, O2 −0.08 μB.", "This is the lowest state found from 37 collinear starts. On the structure relaxed from parallel spins, rougher runs with fewer k-points give the states these energies in meV per Gd or Mn atom, by the share of pairs that are opposed: this order (none of Mn–Mn at 3.72 Å, none at 3.94 Å, none of Gd–Gd at 3.83 Å, none at 4.06 Å and all of Gd–Mn at 3.08 Å), −14.2; none of Mn–Mn at 3.72 Å, none at 3.94 Å, half of Gd–Gd at 3.83 Å, half at 4.06 Å and 3/4 of Gd–Mn at 3.08 Å, −11.1; all of Mn–Mn at 3.72 Å, none at 3.94 Å, all of Gd–Gd at 3.83 Å, all at 4.06 Å and half of Gd–Mn at 3.08 Å, −10.7; parallel, 0; all of Mn–Mn at 3.72 Å, all at 3.94 Å, all of Gd–Gd at 3.83 Å, all at 4.06 Å and half of Gd–Mn at 3.08 Å, +11.9. With the full k-points, and relaxed only where that promised a gain, this state lies 14.2 meV per Gd or Mn atom below parallel spins. Relaxing this order promised next to no gain, so its structure is the one to which the parallel start relaxed. The list leaves out further states, from −10.4 up.", "Band gap (r²SCAN+D4): 0.12 eV, direct, at a point near k = (0, 0, 0.19). Both edges belong to the minority spin. Here k is in the reciprocal axes of the conventional cell."]}, "run_times": {"this_calculation": ["r²SCAN+D4 single point, 7 runs (20 atoms, spin-polarised): from 37 s (54 k-points) to 63 s (90 k-points, light settings) on 4 vCPUs (Intel Xeon), summing to 6.0 min.", "r²SCAN+D4 single point, 38 runs (spin-polarised): from 7 s (20 atoms, 90 k-points, light settings) to 4.8 min (40 atoms, 200 k-points) on 16 vCPUs, summing to 16 min.", "r²SCAN+D4 relaxation, 2 runs (spin-polarised): 15 s (20 atoms, 72 k-points, 6 steps) and 73 s (40 atoms, 48 k-points, 5 steps) on 16 vCPUs (AMD EPYC).", "r²SCAN+D4 single point with band energies, 3 runs (20 atoms, 400 k-points, spin-polarised): from 36 s (bands at 127 k-points) to 84 s (bands at 13 k-points) on 16 vCPUs, summing to 2.6 min.", "Together these used 5.7 vCPU-hours."]}}